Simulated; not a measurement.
{"formula": "Na3InCr2Se6", "space_group": "C2/m", "property": "refractive index and optical absorption", "method": {"name": "r²SCAN by independent particles, moved to HSE06's gap, without excitons, local fields, phonons or spin–orbit coupling", "program": "dft", "known_error": "We have no test on magnets, and in our tests on 54 other crystals with direct gaps over 1.2 eV, it missed the refractive index measured below the gap by 3% on average."}, "notes": ["In a magnet one shift for all transitions is crude, and those within an ion's own shell, which colour many such crystals, are missing.", "Spin–orbit coupling, which is left out, may change the gap and this spectrum.", "HSE06 can open a false gap in a magnetic chalcogenide, pnictide or intermetallic compound of V, Cr, Fe, Co or Ni that is really a metal, or make a real gap far too wide: in one of our tests three times the measured one.", "The onsets share the error of HSE06's gap. In our tests on 44 magnetic insulators of 3d metals, HSE06 missed the measured gap, mostly an edge of absorption, by 0.7 eV on average, and was usually too wide.", "The remaining notes are on the crystal's structure and ground state.", "r²SCAN can choose the wrong magnetic order, or give one to a crystal that really has none."], "caution": "Some of these results are doubtful; see the notes after them.", "structure": {"cell": {"a": 6.655, "b": 11.53, "c": 7.195, "beta": 108.09}, "sites": [["Na", "2a", 0, 0, 0], ["Na", "4g", 0, 0.3378, 0], ["In", "2d", 0, 0.5, 0.5], ["Cr", "4h", 0, 0.1671, 0.5], ["Se", "4i", 0.2178, 0, 0.7087], ["Se", "8j", 0.2458, 0.324, 0.7084]], "relaxed_in": "r²SCAN", "starting_structure": "a calculated one from the Alexandria database"}, "values": {"refractive_index_at_long_wavelengths": 2.73, "electronic_permittivity": 7.46, "refractive_index_at_589_nm": 3.31, "refractive_index_at_589_nm_by_polarisation": {"nearly perpendicular to the ab plane": 2.92, "along b": 3.47, "at 3° from a": 3.5}, "birefringence_at_long_wavelengths": 0.283, "birefringence_at_589_nm": 0.579, "abbe_number": null, "onset_of_direct_absorption_at_1_per_μm_eV": 2.16, "onset_above_band_gap_eV": 0.32, "onset_of_direct_absorption_at_10_per_μm_eV": 2.39, "direct_absorption_at_589_nm_per_μm": 0.59, "efficiency_of_an_ideal_solar_cell_0.5_μm_thick_by_direct_absorption_percent": 16.8}, "ground_state": {"method": "r²SCAN", "program": "dft", "energy_above_hull_meV_per_atom": 13, "magnetic_order": "ferromagnetic", "kind_of_order_is_decided_in_this_method": false}, "notes_on_the_results": {"notes": ["Every transition is moved up by 0.46 eV, which makes the least direct gap 2.06 eV, as in HSE06. The band gap in HSE06 is 1.84 eV, and without phonons nothing is absorbed between the two.", "The transition across r²SCAN's least direct gap, at Γ, is forbidden or nearly so: its Kane energy 2|p|²/m is under 0.01 eV. The first transition at that point whose mean Kane energy is 1 eV or more lies 0.66 eV higher.", "Some polarisation reaches 1 per μm at 2.10 eV, and at 2.23 eV all of them do, a spread of 0.12 eV. The first polarisation lies at 13° from a and the last at 35° from c, 86° apart.", "Up to 9 eV, the mean ε₂, smoothed by 0.1 eV, has peaks of 8.7 at 2.8 eV, 8.8 at 4.4 eV and 6.8 at 6.2 eV.", "Light of 589 nm lies above the direct gap, so the index there is the real part of a complex one, which we haven't tested and which can change fast with the wavelength. The mean index rises by 0.6212 from 656 to 486 nm, for an Abbe number of 3.7, which doesn't count, since the crystal absorbs at or near those wavelengths.", "Sunlight (AM1.5G) offers 18.4 mA/cm² above the band gap of 1.84 eV, of which a film 500 nm thick on a mirror, with no reflection at its front, absorbs 11.9 by direct transitions. With only the radiative loss of a perfect absorber with that gap, a film's efficiency would be 16.8%.", "The remaining notes are on the crystal's structure and ground state.", "The magnetic order is undecided, since the lowest states are too close to rank with confidence.", "The gap depends on the order: in r²SCAN and on the same k-points, another state, with opposed spins and no net moment, has a gap that is 0.16 eV wider.", "Without a U, the gap in r²SCAN of a compound with moments on an open d shell can be several times too narrow."]}, "run_times": {"this_property": ["HSE06 single point with band energies (12 atoms, 30 k-points, bands at 9 k-points, spin-polarised): 62 s on 16 vCPUs (Intel Xeon).", "PBEsol+U single point (12 atoms, 12 k-points, spin-polarised): 7 s on 4 vCPUs (Intel Xeon).", "HSE06 single point (12 atoms, 30 k-points, spin-polarised): 54 s on 16 vCPUs (Intel Xeon).", "r²SCAN single point with independent-particle optics (12 atoms, 160 k-points, 80-point k-mesh for the optics, 145 bands, k·p interpolation between the k-points, spin-polarised): 36 s on 16 vCPUs (AMD EPYC).", "r²SCAN single point with independent-particle optics (12 atoms, 160 k-points, 1 k-point for the optics, 31 empty bands, spin-polarised): 59 s on 16 vCPUs (Intel Xeon).", "Together these used 57 vCPU-minutes."]}}